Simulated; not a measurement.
{"formula": "AgZn2WO6", "space_group": "P1", "property": "relaxed structure and formation energy", "method": {"name": "r²SCAN", "program": "dft", "known_error": "On oxides and halides in our tests, it missed measured formation enthalpies by 0.07 eV per atom and volumes by 1% on average. Its competing phases and elements may have used any of our builds. Put on one zero, their energies agreed within 0.13 meV per atom in nine of ten, but about one magnetic run in fifty ended in another state."}, "notes": ["A learned potential took the relaxation's first steps, and DFT finished it. No distortion of lower symmetry was looked for, except any that an order of spins or orbitals brings, so the crystal may be unstable against one.", "The values with spin–orbit coupling rest on a further run, with no atom moved and the spins started along c. All the others leave it out.", "The hull is built from a list of measured and predicted phases of these elements, in the same method. Most of those were relaxed by a learned potential and then loosely by DFT, which in a few left the potential's cell as it was.", "In our tests the cohesive energies of 22 transition metals missed by 0.4 eV per atom on average, and a compound carries its elements' errors in proportion.", "A label such as Zn1 counts that element's sites, in the structure's order.", "The formation energy is relative to fcc Ag, hcp Zn, bcc W and O₂ molecules.", "Its gap is called direct or indirect in the zone of the magnetic cell, which is twice as large as the crystal's primitive cell and folds its bands.", "r²SCAN can choose the wrong magnetic order, or give one to a crystal that really has none."], "caution": "Some of these results are doubtful; see the notes after them.", "structure": {"cell": {"a": 5.056, "b": 5.479, "c": 5.577, "alpha": 115.8, "beta": 115.7, "gamma": 89.36}, "sites": [["Ag", "1a", 0, 0, 0], ["Zn", "1a", 0.1709, 0.6865, 0.4522], ["Zn", "1a", 0.783, 0.1769, 0.4634], ["W", "1a", 0.4874, 0.4973, 0.9928], ["O", "1a", 0.1687, 0.2158, 0.8346], ["O", "1a", 0.2528, 0.7138, 0.8367], ["O", "1a", 0.4952, 0.6955, 0.369], ["O", "1a", 0.5648, 0.3355, 0.6704], ["O", "1a", 0.8174, 0.3347, 0.2106], ["O", "1a", 0.8599, 0.8263, 0.2116]], "relaxed_in": "r²SCAN", "before_relaxation": {"source": "a calculated one from the Materials Project", "space_group": "P1", "cell": {"a": 5.123, "b": 5.541, "c": 5.687, "alpha": 114.92, "beta": 115.51, "gamma": 90.02}, "sites": [["Ag", "1a", 0, 0, 0], ["Zn", "1a", 0.1657, 0.6709, 0.441], ["Zn", "1a", 0.7574, 0.1498, 0.4538], ["W", "1a", 0.4835, 0.4961, 0.9857], ["O", "1a", 0.1507, 0.2215, 0.8293], ["O", "1a", 0.2454, 0.7162, 0.8248], ["O", "1a", 0.4797, 0.7144, 0.3532], ["O", "1a", 0.5456, 0.3426, 0.6549], ["O", "1a", 0.7913, 0.3239, 0.1978], ["O", "1a", 0.856, 0.8179, 0.2039]]}}, "values": {"formation_energy_eV_per_atom": -1.551, "energy_above_hull_meV_per_atom": 92, "cohesive_energy_eV_per_atom": 4.63, "band_gap_eV": 0.66, "gap_is_direct": false, "least_direct_gap_eV": 0.84, "density_g_per_cm3": 7.04, "volume_Å3_per_atom": 12.23, "magnetic_order": "antiferromagnetic", "kind_of_order_is_decided_in_this_method": true, "net_moment_μB_per_formula_unit": 0.0, "formation_energy_with_spin_orbit_eV_per_atom": -1.545, "band_gap_with_spin_orbit_eV": 0.65, "dimensions_of_bonding": 3, "is_polar": true, "nearest_neighbours_Å": {"W–O": 1.84, "Zn–O": 1.88, "Ag–O": 2.13}, "neighbours": {"Ag": "5 O (1 at 2.13, 3 at 2.15 and 1 at 2.98 Å) [AgO₄ square, angles 80 to 103°; 2 more O at 3.22 to 3.31 Å]", "Zn1 and Zn2": "4 O at 1.88 to 2.11 Å [ZnO₄, with angles of 83 to 146°; 1 more O at 2.75 to 2.76 Å]", "W": "6 O at 1.84 to 2.11 Å [WO₆ octahedron, uneven bonds, angles 80 to 97°]", "O1 and O2": "1 W at 1.84 to 1.88 Å, 1 Zn at 1.94 to 2.06 Å and 1 Ag at 2.15 Å", "O3": "1 W at 1.88 Å, 1 Zn at 1.89 Å (W–O–Zn 127°) and 1 Ag at 2.98 Å", "O4": "1 W at 1.84 Å and 1 Zn at 1.88 Å (W–O–Zn 158°)", "O5 and O6": "2 Zn at 1.97 to 2.11 Å, 1 W at 2.05 to 2.11 Å and 1 Ag at 2.13 to 2.15 Å"}, "shortest_distances_of_other_pairs_Å": {"Ag–Zn": 3.01, "Zn–W": 3.11, "Zn–Zn": 3.3, "Ag–W": 3.67}, "lowest_mixture_of_other_formulas": [{"formula": "ZnWO4", "space_group": "P2/c", "share_of_atoms": 0.6, "formation_energy_eV_per_atom": -2.141, "structure_is_from": "the Materials Project"}, {"formula": "AgO", "space_group": "P2_1/c", "share_of_atoms": 0.2, "formation_energy_eV_per_atom": -0.156, "structure_is_from": "the Materials Project"}, {"formula": "ZnO", "space_group": "P6_3mc", "share_of_atoms": 0.2, "formation_energy_eV_per_atom": -1.636, "structure_is_from": "the Materials Project"}], "energy_above_that_mixture_meV_per_atom": 92}, "notes_on_the_results": {"notes": ["Through its 5 O, Ag shares an edge with 1 Zn, and corners with 5 Zn and 5 W. Through its 4 O, Zn1 shares an edge with 1 W, and corners with 4 Ag, 2 Zn (Zn–O–Zn 113 to 115°) and 2 W. Through its 4 O, Zn2 shares an edge with 1 Ag, and corners with 1 Ag, 2 Zn (Zn–O–Zn 113 to 115°) and 4 W. Through its 6 O, W shares an edge with 1 Zn, and corners with 5 Ag and 6 Zn.", "Another structure of this formula, one from the Materials Project in space group C2/m, lies 2 meV per atom below the crystal, which counts as a tie, and has nearly the same volume.", "Without a U, the gap in r²SCAN of a compound with moments on an open d shell can be several times too narrow."]}, "run_times": {"relaxation_and_ground_state": ["The learned potential PET-MAD, first guess at the structure, which DFT may not use (10 atoms): 15 s on 4 vCPUs (AMD EPYC).", "r²SCAN single point, 2 runs (10 atoms): 19 s (175 k-points, light settings) and 24 s (80 k-points, spin-polarised) on 4 vCPUs (AMD EPYC).", "r²SCAN single point, 18 runs (spin-polarised): from 8 s (10 atoms, 180 k-points, light settings) to 27 s (20 atoms, 168 k-points) on 16 vCPUs (AMD EPYC), summing to 4.6 min.", "r²SCAN relaxation (10 atoms, 175 k-points, spin-polarised, 7 steps): 23 s on 16 vCPUs (AMD EPYC).", "r²SCAN single point with band energies, 3 runs (20 atoms, spin-polarised): from 19 s (60 k-points, bands at 16 k-points) to 91 s (168 k-points, bands at 305 k-points) on 16 vCPUs (AMD EPYC), summing to 2.3 min.", "r²SCAN+SOC single point with band energies (20 atoms, 60 k-points, bands at 16 k-points): 43 s on 16 vCPUs (AMD EPYC).", "Together these used 2.2 vCPU-hours."]}}